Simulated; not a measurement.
{"formula": "Y5AgS8", "space_group": "I-4", "property": "piezoelectric response", "method": {"name": "r²SCAN, from the Berry phases and stresses of strained cells, the Born charges and the vibrations at Γ, at 0 K", "program": "dft", "known_error": "In our tests of r²SCAN on three crystals like wurtzite, d₃₃ was 2 to 20% from the measured one, and a soft crystal's coefficients, or those whose electrons' and atoms' parts largely cancel, can be much further off."}, "notes": ["The coefficients are the independent ones of one domain, in Voigt's notation, with x along a and y in the plane of a and b. e is for a held strain, and d for a free crystal. Both change sign in the inverted crystal.", "The remaining notes are on the crystal's structure and ground state.", "r²SCAN puts Cu's and Ag's filled d levels too high, so such a compound's gap is typically 0.6 to 1.1 eV too narrow, and can close."], "caution": "Some of these results are doubtful; see the notes after them.", "structure": {"cell": {"a": 8.346, "c": 8.357}, "sites": [["Ag", "2a", 0, 0, 0], ["Y", "2c", 0, 0.5, 0.25], ["Y", "8g", 0.1378, 0.2531, 0.6317], ["S", "8g", 0.0675, 0.3185, 0.9465], ["S", "8g", 0.0715, 0.1884, 0.3199]], "relaxed_in": "r²SCAN", "starting_structure": "a calculated one from the Alexandria database"}, "values": {"largest_longitudinal_e_C_per_m2": 0.54, "largest_longitudinal_d_pC_per_N": 20.3, "largest_shear_d_pC_per_N": null, "size_of_hydrostatic_d_pC_per_N": 0.0, "largest_longitudinal_g_mV_m_per_N": 88.4, "largest_thickness_coupling_k2_percent": 1.3, "largest_shear_thickness_coupling_k2_percent": 5.2, "largest_clamped_film_e31f_C_per_m2": 0.75, "largest_harvesting_figure_GPa": 2.6, "e_C_per_m2": {"e14": -0.46, "e15": 0.15, "e31": -0.05, "e36": -0.47}, "d_pC_per_N": null, "elastic_constants_GPa": {"C11": 119, "C12": 23.2, "C13": 45.7, "C33": 153, "C44": 32.9, "C66": 11.0, "C16": -14.9}}, "ground_state": {"method": "r²SCAN", "program": "dft", "energy_above_hull_meV_per_atom": 49, "magnetic_order": "none"}, "notes_on_the_results": {"notes": ["Strain coefficients, for a free crystal, as calculated but too unsure to count: d₁₄ = −14.0, d₁₅ = 4.4, d₃₁ = −12.5 and d₃₆ = −76.4 pC/N.", "The longitudinal e is largest in size along (x, y, z) = (0.53, 0.62, 0.58), at −0.54 C/m². Of that, −0.12 comes from the electrons with the atoms held, and −0.42 from the atoms' shifts.", "A plate's most nearly longitudinal thickness vibration has a coupling k² of up to 1.3%, with the plate's normal along (x, y, z) = (0.61, 0.61, 0.50). Along it, the static permittivity with the cell held is 24.3, and the stiffness against stretching is 97 GPa. A shear thickness vibration's k² is up to 5.2%, with the normal along (x, y, z) = (0.05, 0.83, 0.55). Its motion is along (x, y, z) = (0.98, −0.19, 0.08), with an e of 0.41 C/m² in size and a stiffness at zero field of 14.7 GPa. The static permittivity along that normal is 24.1.", "In a film that its substrate holds in the plane, the transverse coefficient e₃₁,f, which is the charge on its faces for a stretch in the plane, is up to 0.75 C/m² in size, with the film's normal along (x, y, z) = (0.40, 0.59, 0.70). With that normal, e₃₁,f is +0.75 C/m² for a stretch along (x, y, z) = (−0.58, 0.76, −0.31), against +0.24 for one across that. Of the +0.75, +0.17 comes from the electrons with the atoms held, and +0.58 from the atoms' shifts, to which the vibration at 78 cm⁻¹ (90% Y and 10% S, by kinetic energy) gives +0.35. The harvesting figure e₃₁,f²/ε is up to 2.6 GPa, with the normal along (x, y, z) = (0.41, 0.57, 0.71), where the film's relative permittivity is 24.0.", "The strain coefficients d are too unsure to count one by one, since together they would change by more than a quarter with C₁₁, C₂₂, … C₆₆ each 1 GPa stiffer and the vibrations stiffer by their likely error. Most of that change comes from the elastic constants. So stiffened, the largest shear coefficient would be 57.5 pC/N. The largest longitudinal d is less sensitive, and is 20.3 pC/N in size, with the field along (x, y, z) = (0.62, 0.53, 0.58). A plate's largest voltage coefficient g is less sensitive, and is 88.4 mV m/N in size, with the field along (x, y, z) = (0.62, 0.53, 0.58). The crystal isn't polar, so an equal pressure on all sides gives no polarisation.", "Those oversensitive figures came out as follows: the largest shear coefficient 80.4 pC/N."]}, "run_times": {"this_property": ["r²SCAN DFPT Γ-point phonons, permittivity and Born charges with their ground state (14 atoms, 4×4×4 k-mesh, further k-points of its own for the field's response): 60 s on 16 vCPUs (Intel Xeon).", "r²SCAN single point with Berry-phase polarisation, 5 runs (14 atoms, 4×4×4 k-mesh): 18 to 50 s each on 4 vCPUs (Intel Xeon), summing to 2.9 min.", "Together these used 27 vCPU-minutes."]}}